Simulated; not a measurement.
{"formula": "CuAsTe", "space_group": "Pnma", "property": "band gap", "method": {"name": "HSE06, without phonons or spin–orbit coupling, but for the values that name the coupling", "program": "dft", "known_error": "In our tests HSE06 closed several narrow gaps, of up to 0.3 eV, and an optical one of 0.75 eV. A zero can also be false where the real crystal has a lower symmetry."}, "notes": ["The calculation keeps the crystal's symmetry, so it could miss a gap that needs orbitals or charges to order, or atoms to pair.", "The remaining notes are on the crystal's structure and ground state.", "r²SCAN puts Cu's and Ag's filled d levels too high, so such a compound's gap is typically 0.6 to 1.1 eV too narrow, and can close."], "values": {"band_gap_eV": 0.0, "band_gap_with_spin_orbit_eV": 0.0}, "structure": {"cell": {"a": 12.345, "b": 4.21, "c": 5.704}, "sites": [["Cu", "4c", 0.1635, 0.25, 0.1125], ["As", "4c", 0.0173, 0.25, 0.3758], ["Te", "4c", 0.3353, 0.25, 0.3639]], "relaxed_in": "r²SCAN", "starting_structure": "a calculated one from the Materials Project"}, "ground_state": {"method": "r²SCAN", "program": "dft", "energy_above_hull_meV_per_atom": 0, "band_gap_eV": 0.0, "band_gap_with_spin_orbit_eV": 0.0, "magnetic_order": "none"}, "notes_on_the_results": {"notes": ["The valence and conduction bands overlap, by at least 0.29 eV.", "When HSE06 is made self-consistent with spin–orbit coupling, any gap is still under 0.05 eV."]}, "run_times": {"this_property": ["HSE06 single point with band energies (12 atoms, 64 k-points, bands at 8 k-points): 4.4 min on 16 vCPUs (Intel Xeon Platinum 8375C).", "HSE06 single point (12 atoms, 64 k-points): 2.1 min on 16 vCPUs (AMD EPYC 9R45).", "HSE06+SOC single point with band energies (12 atoms, 64 k-points, bands at 3 k-points): 2.9 h on 16 vCPUs (AMD EPYC).", "Together these used 48 vCPU-hours."]}}